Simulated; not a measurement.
{"material": "amorphous SiO₂/largely crystalline HfO₂ with an oxide layer of 50% Dy and 50% Sr", "family": "dipole layers between amorphous silica and largely crystalline hafnia", "design": {"dopant": "Dy", "codopant": "Sr", "share": 50}, "added_cations_1e14_per_cm2": {"Dy": 3.63, "Sr": 3.63}, "method": "Learned potentials made this structure. NEP89 quenched the two films, and PET-MAD relaxed them, and then, with every mass set to 25 u, melted the middle of the stack at 5000 K, held it at 3200 K for 4.5 ps, cooled it to 1400 K in 9 ps and then to 100 K, and relaxed it. r²SCAN in our DFT code at 500 eV (PAW, Γ point, dipole correction) then relaxed it for up to 12 steps, towards 0.12 eV/Å. Atoms tagged 0 stayed where the potentials put them, and those tagged 2 moved as one body. The undoped stacks' and crystalline oxides' values were calculated beforehand in our DFT code, with the same PAW files. A threshold shift is the vacuum step of a blank, which is the same stack with a layer of HfO₂, less this stack's. The learned potential is poor for open 4f shells, so it melted Y in place of Dy, and only the DFT relaxation tells the two apart. There Dy is trivalent, with its 4f electrons held in the core, so their levels are left out of the gap.", "check_against_measurements": "This method missed its check: for six elements, differences between mean shifts were 0.32 V off, where 0.25 was allowed and predicting no change gives 0.44. That supports a large change's direction, and not its size. The other quantities are unchecked. Measured with Dy alone, in other stacks: about −0.25 V from a 1 nm cap, of which an unknown share reached the interface (Van Elshocht et al., Journal of Vacuum Science and Technology B 27, 209, 2009). Measured with Sr alone, in other stacks: the most negative of five caps of unknown dose (Kirsch et al., Applied Physics Letters, 2008), whose shifts were 0.25 to 0.6 V in size (Sivasubramani et al., VLSI Symposium 2007).", "limits": "There is no silicon channel, gate metal or fixed charge, and the layer was put at the interface by hand. The potentials have no explicit long-range electrostatics. PET-MAD's energies favour large dipoles more than r²SCAN's do, so it probably exaggerates differences between layers. The slab's free faces can set its gap. The melt's height is fixed by an assumed volume for each oxide, which the added thickness mostly repeats.", "note": "This is one small glass. Its step scatters from glass to glass by 0.6 to 1.2 V, depending on the layer, so only the mean of many is a prediction. A state's shares are as our DFT code divides it among the atoms, and another division would give other shares.", "caution": "Some of these results are doubtful; see the notes after them.", "zero_of_the_shifts": "The blank only adds HfO₂ to HfO₂, which should shift nothing, yet its vacuum step lies 0.26 ± 0.05 V from that of the stack with no layer, for an unknown cause. So the zero of these shifts is unsure by about that much, and those from the blank were mostly more negative than the measured ones.", "threshold_shift_of_all_cells_V": {"mean": -0.905, "standard_error": 0.085, "cells": 127, "mean_from_the_stack_with_no_layer": -0.65}, "r2SCAN": {"vacuum_step_hafnia_less_silica_eV": -1.586, "slab_gap_eV": 3.935, "highest_filled_state_shares": {"O": 0.95, "Si": 0.01, "Hf": 0.02, "Sr": 0.01, "Dy": 0.02}, "lowest_empty_state_shares": {"O": 0.39, "Si": 0.0, "Hf": 0.61, "Sr": 0.0, "Dy": 0.0}, "threshold_shift_V": 0.441, "largest_force_left_eV_per_angstrom": 0.056, "dopants": {"Dy": {"effective_coordination_number": 5.43, "oxygen_bond_angstrom": 2.282, "share_of_its_oxygens_on_Si": 0.33, "share_of_its_oxygens_on_Hf": 0.62}, "Sr": {"effective_coordination_number": 5.5, "oxygen_bond_angstrom": 2.594, "share_of_its_oxygens_on_Si": 0.56, "share_of_its_oxygens_on_Hf": 0.39}}, "Si_O_Si_bridges": 44, "oxygens_on_one_Si": 8, "O_O_bonds": 0}, "structure_from_the_learned_potentials": {"cell_angstrom": [10.5, 10.5, 29.0], "elements": "O O O O O O O O O Si O O Si Si O Si Si Si O O O O O O O Si O O O O O Si O O O O O O O O O O Si Si Si O Si O O O Si O O O Si Si O O Si Si Si O Si O Si Si O O Si O Si Si O Hf O O Hf Hf Hf O O Hf Hf O O O O Hf O O O O Hf Hf Hf Hf Hf O O O O Hf Hf O O O Hf O Hf O O O Hf Hf O O Hf O O Hf O Hf O O O Hf Hf O O O O O O Hf O O O O O O O O O O O Sr O O Dy Sr Dy O O O Sr O Sr O Dy Dy O O", "tags": "011011101101010001010010001001110010000111001101111111010001000001001111211122121221111211221111112221122222122211212222221212211111221222121111111111111111111111", "positions_angstrom": [[2.528, 2.356, 7.754], [2.781, 8.036, 10.903], [9.986, 2.044, 12.872], [9.384, 2.866, 5.481], [9.675, 0.565, 10.736], [7.968, 6.215, 15.167], [8.97, 6.848, 11.87], [5.701, 1.542, 8.139], [3.919, 2.222, 9.996], [1.574, 7.71, 9.916], [9.777, 0.232, 5.75], [0.843, 6.408, 10.558], [1.121, 2.605, 8.528], [9.313, 0.639, 12.329], [4.651, 5.591, 5.211], [5.046, 5.304, 8.365], [5.757, 1.38, 6.526], [9.654, 9.708, 9.812], [10.267, 6.33, 7.566], [9.036, 3.804, 14.429], [6.161, 8.542, 7.868], [0.676, 4.146, 8.371], [4.108, 9.262, 12.774], [8.3, 8.687, 6.199], [2.06, 7.514, 8.352], [2.782, 2.344, 6.135], [2.77, 0.168, 11.065], [6.246, 7.569, 5.426], [6.214, 5.723, 7.333], [8.41, 8.998, 10.53], [0.539, 8.936, 10.044], [9.957, 5.804, 11.107], [2.756, 3.814, 5.447], [6.211, 10.37, 6.052], [6.394, 1.987, 10.647], [10.495, 1.789, 7.686], [9.468, 9.701, 8.205], [2.093, 6.323, 6.042], [4.251, 1.66, 5.913], [4.893, 9.225, 10.097], [1.331, 2.156, 10.047], [6.666, 7.298, 10.393], [6.706, 8.83, 6.372], [8.045, 3.649, 6.067], [3.709, 9.334, 11.237], [5.641, 2.361, 13.289], [3.29, 5.213, 6.03], [7.194, 8.296, 12.918], [2.687, 2.598, 12.293], [4.666, 6.686, 9.118], [2.676, 1.802, 10.927], [5.576, 4.045, 9.217], [7.696, 0.91, 12.664], [10.271, 4.639, 12.194], [1.117, 7.121, 7.08], [6.799, 2.238, 12.186], [1.428, 1.684, 5.486], [7.371, 4.934, 5.239], [9.78, 4.975, 8.332], [9.322, 3.526, 12.863], [6.162, 5.963, 5.728], [6.855, 2.518, 6.091], [9.676, 9.382, 6.634], [8.59, 4.231, 7.507], [10.389, 1.69, 6.054], [5.626, 7.985, 9.326], [3.717, 4.89, 7.56], [0.492, 8.458, 6.389], [7.721, 7.878, 11.466], [9.182, 5.233, 9.806], [5.394, 2.441, 9.46], [8.656, 4.85, 15.644], [3.608, 9.137, 23.789], [3.554, 4.222, 18.333], [9.2, 3.223, 18.899], [5.385, 5.195, 18.155], [1.858, 2.736, 23.359], [1.859, 7.985, 23.356], [0.08, 4.561, 18.328], [7.11, 6.696, 23.725], [3.821, 2.686, 19.602], [3.608, 5.321, 22.258], [5.359, 7.984, 23.357], [5.534, 7.892, 17.65], [3.772, 3.111, 16.759], [0.479, 0.557, 16.143], [7.4, 9.395, 15.75], [0.112, 0.071, 22.258], [8.98, 8.345, 17.877], [1.906, 8.238, 17.803], [0.106, 3.887, 23.782], [5.357, 9.451, 21.969], [2.088, 1.479, 19.656], [5.329, 1.209, 19.646], [5.414, 6.851, 19.551], [2.069, 1.88, 16.293], [7.271, 4.347, 18.496], [1.961, 5.563, 17.887], [0.109, 6.697, 23.725], [3.61, 1.447, 23.731], [1.859, 4.2, 21.967], [7.174, 9.274, 17.754], [3.756, 9.175, 17.678], [8.861, 9.455, 21.965], [1.861, 1.474, 21.777], [8.862, 6.726, 21.771], [8.858, 2.734, 23.352], [0.11, 9.138, 23.783], [8.658, 1.448, 19.604], [7.106, 3.885, 23.778], [5.355, 1.472, 21.771], [7.11, 1.445, 23.722], [8.939, 7.203, 19.653], [1.948, 7.044, 19.543], [5.358, 6.723, 21.773], [7.104, 8.074, 19.633], [5.357, 2.735, 23.352], [8.858, 4.204, 21.964], [8.864, 1.475, 21.769], [0.108, 5.32, 22.257], [1.861, 6.722, 21.774], [7.109, 0.069, 22.256], [0.132, 0.642, 19.866], [3.609, 3.888, 23.784], [2.426, 0.421, 17.958], [7.108, 5.32, 22.257], [3.609, 0.07, 22.262], [0.274, 5.573, 20.05], [8.54, 0.463, 17.89], [3.752, 8.051, 19.534], [3.56, 5.562, 20.074], [3.603, 0.213, 20.207], [1.862, 9.449, 21.965], [8.86, 7.987, 23.353], [7.091, 0.234, 20.175], [3.608, 6.696, 23.729], [0.109, 1.446, 23.728], [5.356, 4.202, 21.962], [5.408, 0.038, 18.0], [7.109, 9.136, 23.782], [6.773, 2.588, 19.259], [1.603, 3.466, 15.197], [7.025, 5.514, 20.171], [8.798, 5.71, 18.346], [1.485, 2.991, 18.372], [5.411, 10.432, 14.288], [10.135, 4.985, 16.367], [3.216, 1.143, 14.908], [0.236, 9.668, 17.977], [5.397, 6.937, 15.278], [1.609, 5.756, 15.45], [0.505, 7.507, 14.716], [7.866, 3.482, 12.152], [3.864, 8.883, 15.761], [8.856, 1.366, 15.542], [3.602, 5.453, 14.668], [1.909, 9.534, 14.142], [9.795, 9.981, 13.334], [3.637, 3.276, 14.061], [8.908, 8.119, 14.408], [7.663, 3.921, 16.542], [0.23, 8.167, 19.823]]}, "structure_after_r2SCAN": {"cell_angstrom": [10.5, 10.5, 29.0], "elements": "O O O O O O O O O Si O O Si Si O Si Si Si O O O O O O O Si O O O O O Si O O O O O O O O O O Si Si Si O Si O O O Si O O O Si Si O O Si Si Si O Si O Si Si O O Si O Si Si O Hf O O Hf Hf Hf O O Hf Hf O O O O Hf O O O O Hf Hf Hf Hf Hf O O O O Hf Hf O O O Hf O Hf O O O Hf Hf O O Hf O O Hf O Hf O O O Hf Hf O O O O O O Hf O O O O O O O O O O O Sr O O Dy Sr Dy O O O Sr O Sr O Dy Dy O O", "tags": "011011101101010001010010001001110010000111001101111111010001000001001111211122121221111211221111112221122222122211212222221212211111221222121111111111111111111111", "positions_angstrom": [[2.528, 2.356, 7.754], [2.818, 8.101, 10.908], [10.274, 2.022, 12.69], [9.384, 2.866, 5.481], [9.797, 0.608, 10.59], [8.342, 6.173, 14.931], [9.106, 6.911, 11.817], [5.701, 1.542, 8.139], [4.008, 2.146, 9.998], [1.632, 7.724, 9.914], [9.777, 0.232, 5.75], [0.964, 6.385, 10.516], [1.121, 2.605, 8.528], [9.531, 0.646, 12.191], [4.651, 5.591, 5.211], [5.046, 5.304, 8.365], [5.757, 1.38, 6.526], [9.686, 9.704, 9.786], [10.267, 6.33, 7.566], [9.336, 3.704, 14.279], [6.161, 8.542, 7.868], [0.676, 4.146, 8.371], [4.345, 9.29, 12.663], [8.3, 8.687, 6.199], [2.06, 7.514, 8.352], [2.782, 2.344, 6.135], [2.798, 0.197, 11.127], [6.246, 7.569, 5.426], [6.214, 5.723, 7.333], [8.43, 9.089, 10.576], [0.53, 8.883, 10.048], [10.066, 5.833, 11.061], [2.756, 3.814, 5.447], [6.211, 10.37, 6.052], [6.556, 2.004, 10.554], [10.495, 1.789, 7.686], [9.468, 9.701, 8.205], [2.093, 6.323, 6.042], [4.251, 1.66, 5.913], [4.914, 9.26, 10.005], [1.394, 2.187, 10.048], [6.729, 7.333, 10.382], [6.706, 8.83, 6.372], [8.045, 3.649, 6.067], [3.789, 9.384, 11.186], [5.922, 2.439, 13.169], [3.29, 5.213, 6.03], [7.293, 8.242, 12.933], [2.809, 2.693, 12.249], [4.698, 6.677, 9.152], [2.739, 1.838, 10.93], [5.578, 4.052, 9.224], [7.93, 0.938, 12.563], [10.479, 4.683, 12.116], [1.117, 7.121, 7.08], [7.05, 2.269, 12.059], [1.428, 1.684, 5.486], [7.371, 4.934, 5.239], [9.78, 4.975, 8.332], [9.596, 3.49, 12.714], [6.162, 5.963, 5.728], [6.855, 2.518, 6.091], [9.676, 9.382, 6.634], [8.59, 4.231, 7.507], [10.389, 1.69, 6.054], [5.657, 7.984, 9.32], [3.717, 4.89, 7.56], [0.492, 8.458, 6.389], [7.797, 7.896, 11.456], [9.215, 5.268, 9.809], [5.456, 2.443, 9.452], [9.031, 4.823, 15.44], [4.127, 9.101, 23.507], [4.037, 4.191, 18.034], [9.722, 3.16, 18.578], [5.879, 5.139, 17.928], [2.378, 2.701, 23.077], [2.378, 7.95, 23.075], [0.566, 4.531, 18.036], [7.63, 6.66, 23.444], [4.349, 2.641, 19.279], [4.127, 5.286, 21.976], [5.878, 7.949, 23.076], [6.004, 7.875, 17.39], [4.252, 3.112, 16.449], [0.916, 0.53, 15.896], [7.86, 9.435, 15.556], [0.631, 0.036, 21.976], [9.452, 8.29, 17.606], [2.394, 8.2, 17.541], [0.626, 3.851, 23.5], [5.877, 9.416, 21.687], [2.604, 1.446, 19.381], [5.846, 1.184, 19.377], [5.894, 6.812, 19.267], [2.469, 1.882, 16.074], [7.757, 4.302, 18.287], [2.429, 5.544, 17.598], [0.629, 6.662, 23.443], [4.129, 1.411, 23.449], [2.378, 4.165, 21.685], [7.645, 9.25, 17.55], [4.238, 9.158, 17.444], [9.38, 9.42, 21.683], [2.38, 1.438, 21.495], [9.381, 6.691, 21.489], [9.378, 2.699, 23.07], [0.629, 9.103, 23.501], [9.177, 1.413, 19.341], [7.625, 3.849, 23.496], [5.875, 1.437, 21.489], [7.629, 1.41, 23.44], [9.42, 7.163, 19.383], [2.433, 7.002, 19.272], [5.878, 6.688, 21.492], [7.584, 8.035, 19.375], [5.876, 2.7, 23.07], [9.377, 4.168, 21.682], [9.384, 1.44, 21.487], [0.627, 5.285, 21.975], [2.38, 6.687, 21.492], [7.628, 0.033, 21.974], [0.649, 0.596, 19.598], [4.128, 3.852, 23.503], [2.896, 0.395, 17.69], [7.627, 5.285, 21.975], [4.128, 0.034, 21.981], [0.781, 5.516, 19.774], [9.053, 0.406, 17.655], [4.234, 8.009, 19.288], [4.045, 5.52, 19.795], [4.124, 0.178, 19.921], [2.381, 9.414, 21.683], [9.379, 7.952, 23.072], [7.604, 0.172, 19.886], [4.128, 6.66, 23.447], [0.628, 1.41, 23.447], [5.876, 4.166, 21.681], [5.897, 0.04, 17.72], [7.628, 9.101, 23.5], [7.316, 2.549, 19.08], [1.988, 3.526, 15.095], [7.537, 5.51, 19.915], [9.287, 5.66, 18.109], [1.997, 2.977, 18.142], [5.733, 10.478, 14.127], [10.528, 4.998, 16.1], [3.565, 1.17, 14.666], [0.709, 9.622, 17.718], [5.784, 7.026, 14.823], [2.007, 5.859, 15.266], [0.842, 7.584, 14.569], [8.154, 3.471, 11.976], [4.296, 8.916, 15.537], [9.242, 1.286, 15.344], [3.954, 5.533, 14.433], [2.188, 9.613, 13.973], [10.023, 9.979, 13.168], [3.971, 3.36, 13.915], [9.244, 8.107, 14.273], [8.058, 3.899, 16.355], [0.718, 8.124, 19.555]]}, "notes_on_the_results": {"known_limit": "Where our DFT code holds a lanthanide's 4f shell in the core, it uses pslibrary's PAW files with an added f projector. That projector was set by agreement with VASP, so a repeat in VASP isn't wholly independent. "}, "run_times": ["melt and quench of 2 cells with the learned potential PET-MAD, 64 runs (162 atoms): 2,756 to 5,917 s each on 4 vCPUs (AMD EPYC, Intel Xeon).", "r²SCAN relaxation in our DFT code, 128 runs (162 atoms): 117 to 657 s each on 16 vCPUs (AMD EPYC, Intel Xeon).", "HSE06 single point in our DFT code, 3 runs (162 atoms): 577 to 1,061 s each on 16 vCPUs (AMD EPYC, Intel Xeon)."]}